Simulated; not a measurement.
{"formula": "HgCdS2", "space_group": "P3m1", "property": "large polarons", "method": {"name": "r²SCAN+rVV10, by Fröhlich's model and Feynman's solution of it, from the band masses, the Born charges and the vibrations at Γ, with the response to a field in r²SCAN", "program": "dft", "known_error": "In our tests on six simple semiconductors and halides, the electrons' coupling lay within 20% of the value that follows from measurements in five (listed by Devreese, arXiv:cond-mat/0004497) and was half of it in CuCl (whose measured phonon we took from memory), and holes, edges of d or f bands and compounds of Pb, Bi or Po weren't tested."}, "notes": ["Spin–orbit coupling is left out. Where an edge is made of the levels of Hg, other than s levels, it can change that carrier's mass severalfold, and the other values change with the mass.", "Masses are in electron masses, at the polar phonons' energy from each band edge, and α is the Fröhlich coupling. The model leaves out short-range forces, which can trap a carrier whatever its α.", "The remaining notes are on the crystal's structure and ground state.", "Without spin–orbit coupling, a narrow gap in r²SCAN+rVV10 of a compound of Sb, Te, Hg or Tl can be too wide as well as too narrow."], "caution": "Some of these results are doubtful; see the notes after them.", "structure": {"cell": {"a": 4.159, "c": 6.765}, "sites": [["Hg", "1a", 0, 0, 0], ["Cd", "1b", "1/3", "2/3", 0.497], ["S", "1a", 0, 0, 0.378], ["S", "1b", "1/3", "2/3", 0.8727]], "relaxed_in": "r²SCAN+rVV10", "starting_structure": "a calculated one, made by putting other elements into a structure from the Materials Project or the Crystallography Open Database and relaxing it with the learned potential PET-OMat"}, "values": {"electron_frohlich_coupling": 0.404, "electron_polaron_binding_meV": 11, "electron_polaron_mass_m_e": 0.082, "hole_frohlich_coupling": 1.18, "hole_polaron_binding_meV": 33, "hole_polaron_mass_m_e": 1.1, "mean_longitudinal_polar_phonon_meV": 27}, "ground_state": {"method": "r²SCAN+rVV10", "program": "dft", "energy_above_hull_meV_per_atom": 25, "magnetic_order": "none"}, "notes_on_the_results": {"notes": ["ε∞ is 7.25 and ε₀ is 13.6, and 1/ε∞ − 1/ε₀, as a mean over directions, is 0.0642. The longitudinal polar modes that screen most lie between 28 and 34 meV.", "Electrons, at Γ: the conductivity mass is 0.076, and α uses ⟨√m⟩² = 0.073. Summed over the polar modes, α is 0.40, and with a mean phonon of 27 meV the length √(ħ/2mω) is 43.6 Å. The polaron is bound by 11.1 meV, and its mass is 0.082.", "Holes, at Γ: the conductivity mass is 0.89, and α uses ⟨√m⟩² = 0.63, over 2 bands. Summed over the polar modes, α is 1.18, and with a mean phonon of 28 meV the length √(ħ/2mω) is 14.7 Å. The polaron is bound by 33.2 meV, and its mass is 1.1. With the band's anisotropy, the coupling adds to the polaron's mass, to first order, as α = 1.39 would in a round band. By direction and band, the masses run from about 0.071 to 1.7 or more, so one mass stands for them only roughly.", "Each band within 0.12 eV of an edge is calculated out to 0.4 Å⁻¹ from it, and interpolated smoothly between the calculated directions. The conductivity mass is from the carriers' mean squared speed in those bands, by Boltzmann's weights. Their kT is set to two fifths of the phonons' energy, so that a parabolic band's current would be carried at that energy.", "For the coupling and the range of masses, a band is taken as a parabola in each direction, which understates α and the polaron's mass where it flattens further out. Where it doesn't reach the phonons' energy, the parabola is fitted where it comes nearest to that, and is rough. In the coupling, a split-off band counts by its Boltzmann factor at 300 K, or is left out if it's over 0.04 eV away and flat in some direction. A polaron's mass is the conductivity mass times the factor that Feynman's whole solution gives for the ellipsoid that best fits its band.", "With so narrow a calculated gap, ε∞ and a light band's mass can be far off, and the polarons' values with them."]}, "run_times": {"this_property": ["r²SCAN+rVV10 finite-difference Γ-point phonons with their ground state (4 atoms, 450 k-points): 67 s on 4 vCPUs (Intel Xeon Platinum 8488C).", "r²SCAN DFPT permittivity and Born charges with their ground state (4 atoms, 450 k-points, further k-points of its own for the field's response): 26 s on 4 vCPUs (AMD EPYC 9R45).", "r²SCAN+rVV10 single point with band energies (4 atoms, 288 k-points, bands at 56 k-points): 14 s on 4 vCPUs (Intel Xeon).", "Together these used 7.1 vCPU-minutes."]}}